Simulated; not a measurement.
{"formula": "C12H16CdK2N12O16", "space_group": "C2/m", "property": "effective masses", "method": {"name": "r²SCAN+rVV10 without spin–orbit coupling or phonons, as the bare bands' conductivity masses, averaged over each edge's carriers at 300 K", "program": "The DFT code and BoltzTraP2 26.3.1"}, "notes": ["A carrier's mass is the harmonic mean over directions.", "The distance to the next band is the least at one k-point, among the states within 0.1 eV of the edge.", "A density-of-states mass gives the effective density of states at 300 K, and can lie under the conductivity mass where a band isn't parabolic.", "Coordinates of k are in the reciprocal axes of the conventional cell.", "The remaining notes are on the crystal's structure and ground state.", "The gap in r²SCAN+rVV10 is typically 20 to 30% too narrow, by our tests."], "caution": "Some of these results are doubtful; see the notes after them.", "values": {"electron_mass_mₑ": 3.4, "electron_masses_by_direction_mₑ": {"at 22° from the normal to the ab plane": 1.3, "at 9° from [10−1]": 9.6, "along b": 44}, "electron_density_of_states_mass_mₑ": 4.9, "effective_density_of_conduction_states_at_300_K_per_cm3": 2.7e+20, "conduction_bottom_at": "zone-boundary point k = (0, 1, 0)", "distance_to_the_next_conduction_band_eV": 0.02, "hole_mass_mₑ": 19, "hole_masses_by_direction_mₑ": {"at 11° from the normal to the bc plane": 9.0, "along b": 45, "at 11° from c": 47}, "hole_density_of_states_mass_mₑ": 15, "effective_density_of_valence_states_at_300_K_per_cm3": 1.5e+21, "valence_top_at": "near k = (0.33, 0, −0.22)", "distance_to_the_next_valence_band_eV": 0.01}, "structure": {"cell": {"a": 10.458, "b": 16.111, "c": 6.831, "beta": 97.85}, "sites": [["K", "4i", 0.3574, 0, 0.2171], ["Cd", "2a", 0, 0, 0], ["C", "4g", 0, 0.3164, 0], ["C", "4h", 0, 0.3176, 0.5], ["C", "8j", 0.1021, 0.1855, 0.5927], ["C", "8j", 0.1044, 0.1842, 0.0889], ["O", "4g", 0, 0.3923, 0], ["O", "4h", 0, 0.3935, 0.5], ["O", "4i", 0.1044, 0, 0.3308], ["O", "4i", 0.1928, 0, 0.8614], ["O", "8j", 0.1988, 0.1496, 0.6805], ["O", "8j", 0.2021, 0.1483, 0.1713], ["N", "4g", 0, 0.1425, 0], ["N", "4h", 0, 0.1432, 0.5], ["N", "8j", 0.1007, 0.2711, 0.591], ["N", "8j", 0.1013, 0.27, 0.0887], ["H", "8j", 0.071, 0.0487, 0.3935], ["H", "8j", 0.178, 0.302, 0.6699], ["H", "8j", 0.1789, 0.3014, 0.1649], ["H", "8j", 0.1981, 0.0493, 0.7785]], "relaxed_in": "r²SCAN+rVV10", "starting_structure": "a measured one from the Crystallography Open Database"}, "ground_state": {"method": "r²SCAN+rVV10", "program": "dft", "energy_above_hull_meV_per_atom": 0, "magnetic_order": "none"}, "notes_on_the_results": {"notes": ["HSE06 puts the valence top at zone-boundary point k = (0, 1, 0), so the holes' masses may differ from these."], "on_the_method": {"known_error": "We have no test on bands as narrow as its electrons' and holes', whose masses depend strongly on the functional, and whose real carriers often hop as small polarons."}}, "run_times": {"this_property": ["r²SCAN+rVV10 single point with band energies, 6 runs (59 atoms, 24 k-points): from 12 s (bands at 1 k-point) to 96 s (bands at 320 k-points) on 16 vCPUs (AMD EPYC), summing to 5.2 min.", "BoltzTraP2, band interpolation and Boltzmann transport (59 atoms, 14 bands, 482 irreducible k-points): 5 s on 4 vCPUs (AMD EPYC).", "Together these used 84 vCPU-minutes."]}}